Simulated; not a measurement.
{"formula": "LaYSc6", "space_group": "P-6m2", "property": "magnetic ground state among collinear orders", "method": {"name": "r²SCAN", "program": "dft", "known_error": "On metals with no moment on V to Ni or in an f shell in our tests, it told rightly whether a magnet has a net moment or is an antiferromagnet in 4 of 7, gave moments to 7 of 18 that have no magnetic order, and made weak magnets' moments several times too large. Its competing phases and elements may have used any of our builds. Put on one zero, their energies agreed within 0.13 meV per atom in nine of ten, but about one magnetic run in fifty ended in another state."}, "notes": ["The moments are spins alone, and a site's is that within a sphere whose radius is about 0.4 of its atom's shortest bond.", "A label such as Sc1 counts that element's sites, in the structure's order.", "r²SCAN can give a metal moments that are too large, or that the real one lacks, and can choose the wrong order."], "caution": "Some of these results are doubtful; see the notes after them.", "structure": {"cell": {"a": 6.839, "c": 5.438}, "sites": [["La", "1a", 0, 0, 0], ["Y", "1d", "1/3", "2/3", 0.5], ["Sc", "3j", 0.5047, 0.4953, 0], ["Sc", "3k", 0.8281, 0.1719, 0.5]], "relaxed_in": "r²SCAN", "starting_structure": "a calculated one from the Alexandria database"}, "values": {"magnetic_order": "ferromagnetic", "kind_of_order_is_decided_in_this_method": true, "net_moment_μB_per_formula_unit": 4.34, "magnetisation_T": 0.23, "site_moments_μB": {"La": 0.17, "Y": 0.31, "Sc1": 0.41, "Sc2": 0.38}, "spin_polarisation_at_fermi_level_percent": -9, "list_of_orders": [{"order": "parallel spins", "energy_meV_per_magnetic_atom": 0}, {"order": "spins opposed in none of the Sc1–Sc2 pairs at 3.33 Å and 2/3 of the Sc1–Sc1 pairs at 3.52 Å (no moment on La and no moment on Y)", "energy_meV_per_magnetic_atom": 7.1}, {"order": "spins opposed in all of the Y–Y pairs at 5.44 Å (no moment on La, 0.2 μB on Y and 0.3 μB on only half of the Sc)", "energy_meV_per_magnetic_atom": 11.2}]}, "ground_state": {"method": "r²SCAN", "program": "dft", "energy_above_hull_meV_per_atom": 53}, "notes_on_the_results": {"notes": ["By their coarse meshes of k-points, the list's energies can be several meV off.", "The polarisation is averaged over about 0.1 eV, and is negative since it favours the minority spin.", "This is the lowest state found from 46 collinear starts. The list's distances and energies, per Y or Sc atom, are from rougher runs with fewer k-points, on the structure relaxed from parallel spins. With the two compared states relaxed and with the full k-points, the best other state lies 7.0 meV per Y or Sc atom higher. The list leaves out further states, from +23 up."]}}